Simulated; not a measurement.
{"formula": "WSeS", "space_group": "P-6m2", "property": "band gap", "method": {"name": "HSE06, without phonons or spin–orbit coupling, but for the values that name the coupling", "program": "dft", "known_error": "In our tests on 150 semiconductors to which it gave 1 to 4 eV, HSE06 missed the measured gap by 0.3 eV on average, and was up to about 1 eV too narrow in ionic ones."}, "notes": ["The change that spin–orbit coupling makes to the gap is from HSE06 made self-consistent with it.", "In our tests on 16 gaps under 4 eV, HSE06 with the coupling was 0.2 eV narrower than measured on average, and it can be 1 eV narrower in an ionic crystal."], "structure": {"cell": {"a": 3.232, "c": 12.826}, "sites": [["W", "1a", 0, 0, 0], ["W", "1d", "1/3", "2/3", 0.5], ["Se", "2g", 0, 0, 0.3682], ["S", "2h", "1/3", "2/3", 0.1203]], "relaxed_in": "r²SCAN+rVV10", "starting_structure": "a calculated one from the Alexandria database"}, "values": {"band_gap_eV": 1.18, "gap_type": "indirect", "valence_top_at": "Γ", "conduction_bottom_at": "K", "least_direct_gap_eV": 1.26, "least_direct_gap_at": "K", "band_gap_with_spin_orbit_eV": 0.96, "gap_type_with_spin_orbit": "direct, or nearly so", "least_direct_gap_with_spin_orbit_eV": 0.96}, "measured": ["Measured on WSeS (P3m1): optical gap 1.9 eV (film, 1 layer, 0 K, photoluminescence).", "Measured on WSeS (alloy, P63/mmc): optical gap 1.77 eV (1 layer, micro-photoluminescence peak).", "Measured on WSSe (P3m1): optical gap 1.84 eV (film, 1 layer, photoluminescence band centre).", "Measured on WSeS (P3m1): optical gap 1.89 eV (film, 1 layer, 4 K, reflectance contrast and photoluminescence)."], "ground_state": {"method": "r²SCAN+rVV10", "program": "dft", "energy_above_hull_meV_per_atom": 13, "band_gap_eV": 0.84, "band_gap_with_spin_orbit_eV": 0.73, "magnetic_order": "none"}, "notes_on_the_results": {"notes": ["The remaining notes are on the crystal's structure and ground state.", "The crystal's relaxation began in space group P3m1 with 6 atoms in the primitive cell, and ended within 0.03 Å of the higher symmetry of space group P-6m2."]}, "run_times": {"this_property": ["HSE06 single point with band energies, 2 runs (6 atoms): 8 s (50 k-points, bands at 1 k-point) and 30 s (243 k-points, bands at 3 k-points) on 16 vCPUs (AMD EPYC).", "HSE06 single point (6 atoms, 243 k-points): 23 s on 16 vCPUs (AMD EPYC).", "HSE06+SOC single point with band energies (6 atoms, 50 k-points, bands at 1 k-point): 49 s on 16 vCPUs (AMD EPYC).", "Together these used 29 vCPU-minutes."]}}